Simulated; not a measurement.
{"formula": "Ba3Ti2VO9", "space_group": "C2/m", "property": "effective masses", "method": {"name": "r²SCAN+U without spin–orbit coupling or phonons, as the bare bands' conductivity masses, averaged over each edge's carriers at 300 K", "program": "The DFT code and BoltzTraP2 26.3.1"}, "notes": ["A carrier's mass is the harmonic mean over directions.", "The distance to the next band is the least at one k-point, among the states within 0.1 eV of the edge.", "The masses are averaged over magnetic domains.", "The moments are held in their order, which a real crystal may have lost at 300 K. Another order, even of nearly the same energy, can halve or double a heavy mass.", "These masses can depend strongly on the U, and with the same U two codes differed by a quarter in one of our tests. Real carriers in such a crystal may hop as small polarons, which are left out.", "The remaining notes are on the crystal's structure and ground state.", "r²SCAN+U can choose the wrong magnetic order, or give one to a crystal that really has none.", "A U can give moments to a compound with one d electron that really has none, as it does the metal SrVO₃, and VO₂, whose ions really pair.", "With a U, an order of the d orbitals can distort a crystal far more than it really does."], "caution": "Some of these results are doubtful; see the notes after them.", "structure": {"cell": {"a": 9.744, "b": 5.663, "c": 6.913, "beta": 90.57}, "sites": [["Ba", "2a", 0, 0, 0], ["Ba", "4i", 0.3329, 0, 0.3345], ["Ti", "4i", 0.3378, 0, 0.8335], ["V", "2c", 0, 0, 0.5], ["O", "2b", 0, 0.5, 0], ["O", "4e", 0.25, 0.25, 0], ["O", "4i", 0.1544, 0, 0.6586], ["O", "8j", 0.0875, 0.2549, 0.3312]], "relaxed_in": "r²SCAN+U (U = 1.4 eV on Ti and 1 eV on V)", "starting_structure": "a calculated one from the Alexandria database"}, "values": {"electron_mass_mₑ": 1.0, "electron_masses_by_direction_mₑ": {"along [101]": 0.65, "at 20° from [10−1]": 1.4, "along b": 1.4}, "electron_density_of_states_mass_mₑ": 2.2, "effective_density_of_conduction_states_at_300_K_per_cm3": 8.2e+19, "distance_to_the_next_conduction_band_of_its_spin_eV": 0.06, "hole_mass_mₑ": 3.5, "hole_masses_by_direction_mₑ": {"at 17° from [10−1]": 2.2, "along b": 2.7, "at 3° from [101]": 36}, "hole_density_of_states_mass_mₑ": 4.5, "effective_density_of_valence_states_at_300_K_per_cm3": 2.4e+20, "distance_to_the_next_valence_band_of_its_spin_eV": 0.71}, "ground_state": {"method": "r²SCAN+U", "program": "dft", "energy_above_hull_meV_per_atom": 29, "magnetic_order": "antiferromagnetic"}, "notes_on_the_results": {"notes": ["The gap of these bands, 1.02 eV, is well under HSE06's, 2.34, but HSE06 can overstate the gaps of such compounds, so either may be the nearer.", "The magnetic cell is twice as large as the crystal's primitive cell. That folds the bands, so the next band can be the same one, brought from another wavevector.", "The remaining notes are on the crystal's structure and ground state.", "The crystal's relaxation began in space group P-3m1 with 15 atoms in the primitive cell, and didn't keep that symmetry.", "The lowest calculated mixture of competing phases rests on the fitted energy of V, with which that metal's compounds are usually off by 0.1 eV for each of its atoms, and seldom by over 0.3. Alloys and other metal-rich compounds of V are left out in r²SCAN+U, and one of them might lower the mixture."], "on_the_method": {"known_error": "We have no test on magnets or on bands as narrow as its holes', whose masses depend strongly on the functional and the U, and whose real carriers often hop as small polarons."}}, "run_times": {"this_property": ["r²SCAN+U single point with band energies, 5 runs (30 atoms, 120 k-points, spin-polarised): from 76 s (bands at 82 k-points) to 2.2 min (bands at 292 k-points) on 16 vCPUs (AMD EPYC), summing to 9.6 min.", "BoltzTraP2, band interpolation and Boltzmann transport (30 atoms, 8 bands, 603 irreducible k-points): 7 s on 4 vCPUs (Intel Xeon).", "Together these used 2.6 vCPU-hours."]}}